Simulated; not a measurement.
{"fragment": "CH3", "formula": "CH3", "covered_by": "Cl*, 4 in the cell, or 4.0 a nm²", "face": "RhAl(110)", "about": "Part of a network of reactions for the thermal atomic layer deposition of RhAl on itself. The slab was cut from the crystal at rev-vdW-DF2's lattice (a = 2.990 Å), and is 6.4 Å thick, with its lowest 50% of atoms held and Al and Rh outermost. In rev-vdW-DF2 it had the lowest surface energy of 8 endings of 5 low-index faces that aren't polar, each in its smallest cell, at chemical potentials midway between those of the film's equilibria with its two neighbouring solids. In rev-vdW-DF2's tests of this slab with Cl, CO and an adatom, a finer k-mesh than the energies' moved an energy of adsorption by up to 0.04 eV (2.3%), a wider cell (where the site was the same) by 0.009 eV (0.5%), and more held layers by 0.06 eV (3.7%), where the percentages are of those energies' mean size.", "method": "Plane-wave PAW DFT in our DFT code. rev-vdW-DF2 made the structures and vibrations, from starts that learned potentials proposed, and r²SCAN+rVV10, optB88-vdW and RPBE are single points on those structures. optB88-vdW is close kin to rev-vdW-DF2, so their agreement shows little. RPBE has no dispersion, so it binds large fragments too weakly, to the slab and to each other. A star marks what is adsorbed. Energies are electronic, with no zero-point energy unless they say so. PET-MAD ran with D3 dispersion. The slab is Al32Rh32, with its lowest 32 atoms held, in a cell of 1.01 nm² by 22.5 Å, with a dipole correction. Its k-mesh is 2×2 shifted for structures and 3×3 for energies, which are extrapolated from a Gaussian smearing of 0.2 eV. Each energy had a search for lower electronic states. rev-vdW-DF2's also tested for a magnet, and the other methods have spin only where it found one. In a bond or a structure the slab's atoms are marked (s) and the layer's (l), and z is from the slab's highest atom under the layer alone. Atoms count as bonded within 1.22 times the sum of their covalent radii plus 0.1 Å, and hollows of different stacking aren't told apart. Wavenumbers are with the slab held still, so by the reduced mass the stretch of a bond to one of its atoms is too low, by up to about half where that atom is much the lighter. The layer is held still too, so the stretch of a heavy atom's bond to one of its light atoms can be several times too low. The layer's copies are spectators, and whatever the equation names is added to them. Every structure has that same count, which stay whole on the slab but are arranged anew, and its energy is taken against the layer alone, as its own search arranged it, which needn't be the lowest way. What is added can squeeze the spectators into the rest of a small cell, which can cost more than on a wide face at this coverage. Only a metal atom that is added, bare or in a complex, may bond to spectators, and not if one of its ligands is their like. Any other bond to one counts as another species, and so as another step. Whether such a layer would form, or last at a process's temperature, isn't tested here.", "the_layer_alone_in_rev-vdW-DF2": {"copies_by_their_bonds": {"Cl to 1 Al and 2 Rh": 4}}, "known_errors": ["Against 9 binding energies of H, O and small molecules on Ru, Rh and Ir, derived from measurements, the mean absolute error was 0.33 eV (29% of the mean size) in rev-vdW-DF2, 0.49 (43%) in r²SCAN+rVV10, 0.33 (29%) in optB88-vdW and 0.29 (25%) in RPBE. In rev-vdW-DF2, all of them were too strong. RPBE's error is mostly that of NH₃ and two alkanes, which it binds too weakly or not at all. In rev-vdW-DF2, 7 differences between them of over 0.2 eV (0.61 on average) were 25% off, and 100% had the right sign. So rev-vdW-DF2 missed our pass mark (0.2 eV and 25%, with differences under 50% off and 85% right in sign). Trends between faces are barely tested. No measured case had a halogen, a precursor or a large ligand, or was on Mo or a compound.", "That check is of clean faces. Among spectators only two values were checked, water's binding among O on Ru and CO's barrier to burning among O on Rh (with 0.44 of a layer, against the measured 0.5), and the mean absolute error was 0.18 eV (20% of the mean size) in rev-vdW-DF2, 0.33 (37%) in r²SCAN+rVV10, 0.18 (21%) in optB88-vdW and 0.27 (30%) in RPBE. These are too few for a pass.", "A lower arrangement may exist. A fragment that is no step's reactant has seldom had such a start.", "Of 161 random states and tops on covered faces, a search twice as long from another seed found one lower by over 0.1 eV for 29 (18%), by 1.12 eV at most, and only a higher one for 25. It found one for 1 of the 2 that had none.", "In 14 random cases with no spin in the narrower cells, VASP's r²SCAN+rVV10 gave the saddles' heights over their two ends within 0.008 eV of this program's on average (1.0% of their mean size), and 0.04 eV at worst."], "search": "The learned potential PET-MAD relaxed 72 starts, and then 32 changes to the lowest. Some were set aside, as it bonded to a spectator (12 starts). Another learned potential relaxed the lowest again. DFT relaxed 5 of the proposed structures.", "reaction": "CH3(g) → CH3*", "its_energy_eV": {"covered": {"rev-vdW-DF2": -1.69, "r²SCAN+rVV10": -1.48, "optB88-vdW": -1.67, "RPBE": -1.21, "range": "0.48 eV, 32% of their mean size (0.21 eV without RPBE)", "signs": "agree"}, "clean": {"rev-vdW-DF2": -1.93, "r²SCAN+rVV10": -1.9, "optB88-vdW": -1.83, "RPBE": -1.36}}, "rise_from_the_clean_face_eV": {"rev-vdW-DF2": 0.24, "r²SCAN+rVV10": 0.43, "optB88-vdW": 0.16, "RPBE": 0.15, "range": "0.28 eV, 114% of their mean size (0.27 eV without RPBE)", "signs": "agree"}, "in_rev-vdW-DF2": {"bonded": "C to 1 Al and 1 Rh", "bonded_on_the_clean_face": "C to 1 Al and 2 Rh", "bonds_to_the_slab_Å": {"C1–Rh(s)": [2.25], "C1–Al(s)": [2.39]}, "own_bonds_Å": {"C1–H2": 1.1, "C1–H3": 1.12, "C1–H4": 1.1}, "bader_charge_e": -0.36, "bader_charges_e": {"C1": -0.38, "H2": 0.04, "H3": -0.05, "H4": 0.03}, "work_function_eV": {"the_layer_alone": 5.12, "with_it": 5.21}, "wavenumbers_cm-1": "108 136 192 371 664 679 1214 1353 1413 2787 2963 3040", "to_the_nearest_spectators_Å": ["H4–Cl(l) 3.17", "H3–Cl(l) 3.21", "H2–Cl(l) 3.59"], "structure_Å": "C1 0.00 0.00 1.91; H2 0.96 -0.02 2.44; H3 -0.43 1.01 2.14; H4 -0.71 -0.70 2.37; Al(s) -0.37 1.42 0.01; Rh(s) 0.48 -0.91 -0.09; Cl(l) -2.62 -3.21 2.02; Cl(l) -2.81 3.15 1.94; Cl(l) 4.08 -1.73 1.95"}, "run_times": ["a search for a fragment's layers with the learned potential PET-MAD (80 atoms): 2,173 s on 16 vCPUs (AMD EPYC).", "anneals by molecular dynamics, and relaxations with a learned potential, and not DFT (68 atoms): 109 s on one shared H100.", "relaxations with a learned potential, and not DFT, 2 runs (68 to 72 atoms): 1 s each on one shared H100.", "rev-vdW-DF2 relaxation of a slab in our DFT code, 9 runs (68 to 72 atoms): 37 to 133 s each on 16 vCPUs (AMD EPYC, Intel Xeon).", "rev-vdW-DF2 single point on a slab in our DFT code, with a search for lower electronic states, 4 runs (68 to 72 atoms): 16 to 207 s each on 16 vCPUs (AMD EPYC).", "a search for a fragment's poses with the learned potential PET-MAD (68 atoms): 46 s on 16 vCPUs (AMD EPYC).", "a search for a fragment's poses among spectators with the learned potential PET-MAD (72 atoms): 175 s on 16 vCPUs (AMD EPYC).", "r²SCAN+rVV10 single point on a slab in our DFT code, with a search for lower electronic states, 2 runs (68 to 72 atoms): 116 to 225 s each on 16 vCPUs (AMD EPYC, Intel Xeon).", "optB88-vdW single point on a slab in our DFT code, with a search for lower electronic states, 2 runs (68 to 72 atoms): 41 to 57 s each on 16 vCPUs (AMD EPYC, Intel Xeon).", "RPBE single point on a slab in our DFT code, with a search for lower electronic states, 2 runs (68 to 72 atoms): 30 to 39 s each on 16 vCPUs (AMD EPYC).", "rev-vdW-DF2 force constants of an adsorbate by finite differences in our DFT code (72 atoms): 221 s on 16 vCPUs (AMD EPYC)."]}